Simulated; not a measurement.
{"formula": "Ra2CmOsO6", "space_group": "Fm-3m", "property": "electric field gradients and quadrupole couplings", "method": {"name": "r²SCAN", "program": "dft", "known_error": "In our tests on 74 crystals, none a known magnet or with a U, 83 quadrupole couplings lay typically 10% from the measured ones, but small ones can be far off, and in four salts with nearly degenerate d orbitals Fe's Mössbauer splittings were mostly 1.6 to 3 times too large."}, "notes": ["The gradients are for atoms at rest. Vzz is the tensor's principal value of largest size. A coupling is the size of eQVzz/h, for the isotope's tabulated quadrupole moment Q (Stone, IAEA, INDC(NDS)-0833, 2021).", "Spin–orbit coupling is left out, which can move the gradients at and beside Cm and Os. In our tests it moved some heavy elements' by next to nothing, and Bi's in Bi₂Se₃ by over half.", "The gradients are those of the magnetic state, whose order, uneven filling of the orbitals or slight distortion can give a site a gradient or an asymmetry that the structure's symmetry forbids. Where it makes a site's atoms differ, the largest is given. An NQR line leaves out the hyperfine field of that order, which would split it.", "The remaining notes are on the crystal's structure and ground state.", "Nearly all the compounds of Cm and Ra from which the hull is built are copies of like elements' compounds, so a missing competing phase is likelier than usual.", "With spin–orbit coupling a gap in r²SCAN is usually too narrow, so it needn't be nearer the real one than the gap without.", "The magnetic orders were compared without spin–orbit coupling, which is strong on Os, and can change which is lowest.", "r²SCAN can choose the wrong magnetic order, or give one to a crystal that really has none."], "caution": "The crystal's structure or ground state is in some doubt; see the notes after the results.", "values": {"sites": {"Ra": {"Vzz_1e21_V_per_m2": 0.0}, "Cm": {"Vzz_1e21_V_per_m2": 0.0}, "Os": {"Vzz_1e21_V_per_m2": 0.0}, "O": {"Vzz_1e21_V_per_m2": 5.41, "asymmetry": 0.0, "Vzz_axis": "along ⟨100⟩ (towards a neighbouring Os)", "isotope": "17O", "quadrupole_coupling_size_MHz": 3.35, "highest_NQR_line_MHz": 1.0}}}, "structure": {"cell": {"a": 8.564}, "sites": [["Ra", "8c", 0.25, 0.25, 0.25], ["Cm", "4a", 0, 0, 0], ["Os", "4b", 0.5, 0.5, 0.5], ["O", "24e", 0.2691, 0, 0]], "relaxed_in": "r²SCAN", "starting_structure": "a guess, made by putting other elements into another crystal's structure, with its cell estimated from like compounds, by learned potentials and a fit to DFT's volumes"}, "ground_state": {"method": "r²SCAN", "program": "dft", "energy_above_hull_meV_per_atom": 0, "magnetic_order": "ferrimagnetic"}, "notes_on_the_results": {"notes": ["Among the atoms of O, Vzz lies along 3 different directions.", "By Löwdin's projections, O's p orbital along the axis of Vzz holds 1.55 electrons, and the two across it 1.70 each on average. These counts move charge from anions to cations, so they compare only between sites with like neighbours, and to about 0.03 electron. In our tests an imbalance of under 0.2 electron followed the gradient poorly.", "The remaining notes are on the crystal's structure and ground state.", "Without a U, the gap in r²SCAN of a compound with moments on an open d shell can be several times too narrow."]}, "run_times": {"this_property": ["r²SCAN single point with electric field gradients (10 atoms, 6×6×6 k-mesh, spin-polarised): 36 s on 4 vCPUs (Intel Xeon).", "r²SCAN single point (10 atoms, 6×6×6 k-mesh, spin-polarised): 40 s on 4 vCPUs (Intel Xeon).", "Together these used 5.1 vCPU-minutes."]}}